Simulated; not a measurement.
{"formula": "MoCo5Ga4", "space_group": "P4/mmm", "property": "orbital make-up of the electronic states", "method": {"name": "r²SCAN, with Löwdin's projections of the states", "program": "our DFT code", "known_error": "In our tests on 61 crystals, our DFT code and VASP agreed within 0.05 eV on a centre and 1 point on a share nine times in ten, but another choice of orbitals often changes a share by 10 to 60% of itself, and typically moves a centre by 0.1 eV, or by 0.3 for an early metal's d and 0.7 for a metal's p."}, "notes": ["Our DFT code projects the states on free atoms' orbitals, made orthogonal by Löwdin's method, and our own script averages over energy, so counts and shares are approximate.", "A shell's centre is the mean energy of the middle 80% of its filled states, over all its element's atoms, and its marks are the means around their 10% and 90% points. Its count includes its share of the bonds, so a formally empty shell has one too.", "Energies are from the Fermi level, and states are counted down to −12 eV, or −17 for Mo 4d, Ga 4s and Ga 4p. A shell may have gaps between its marks, so its centre is a mean and needn't be a level. Weight in a distant band can pull a mark far out, and the centre too.", "Densities of states are of both spins, and are converged to about 5%, except beside narrow peaks and in dips. Those at the Fermi level are averaged over about 0.1 eV, so beside a steep edge they take in its tail.", "The rest of the states lies in shells that aren't named, such as most elements' outer s, or in no orbital, as between the atoms. Most metals' empty p shells aren't projected on, so their neighbours' counts and shares take in part of that weight.", "The remaining notes are on the crystal's structure and ground state.", "r²SCAN puts the magnetic metals Cr, Fe and Co too low in energy beside many of their compounds, so one that has been made can seem unstable, most of all where that element is among its competing phases.", "r²SCAN can give a metal moments that are too large, or that the real one lacks, and can choose the wrong order."], "structure": {"cell": {"a": 2.806, "c": 15.274}, "sites": [["Mo", "1a", 0, 0, 0], ["Co", "1d", 0.5, 0.5, 0.5], ["Co", "2h", 0.5, 0.5, 0.1112], ["Co", "2h", 0.5, 0.5, 0.3077], ["Ga", "2g", 0, 0, 0.2104], ["Ga", "2g", 0, 0, 0.4036]], "relaxed_in": "r²SCAN", "starting_structure": "a calculated one from the Alexandria database"}, "values": {"filled_shells": {"Mo 4d": {"electrons_per_atom": 5.3, "centre_eV": -2.98, "lower_mark_eV": -5.0, "upper_mark_eV": -0.8}, "Co 3d": {"electrons_per_atom": 7.9, "centre_eV": -2.26, "lower_mark_eV": -4.3, "upper_mark_eV": -0.9}, "Ga 4s": {"electrons_per_atom": 1.1, "centre_eV": -7.94, "lower_mark_eV": -11.1, "upper_mark_eV": -4.3}, "Ga 4p": {"electrons_per_atom": 2.4, "centre_eV": -4.75, "lower_mark_eV": -9.3, "upper_mark_eV": -1.6}}, "states_at_the_fermi_level_per_eV_per_atom": 0.27, "mean_states_per_eV_per_atom_in_ranges_from_the_fermi_level": {"−1.5 to 0 eV": 0.93, "−0.3 to 0 eV": 0.32, "0 to 0.3 eV": 0.32, "0 to 1.5 eV": 0.64}, "shares_at_the_fermi_level_percent": {"Co 3d": 57, "Mo 4d": 23, "Ga 4p": 12, "Ga 4s": 1, "the rest": 7}, "states_at_the_fermi_level_per_eV_per_atom_of_its_element": {"Mo 4d": 0.6, "Co 3d": 0.31, "Ga 4s": 0.009, "Ga 4p": 0.082}}, "ground_state": {"method": "r²SCAN", "program": "our DFT code", "energy_above_hull_meV_per_atom": 30, "magnetic_order": "ferrimagnetic"}, "notes_on_the_results": {"notes": ["Within 1.5 eV of the Fermi level the density of states, per eV and atom and averaged over about 0.1 eV, is highest (1.84) at the lower end of that range. Within 1.5 eV of the Fermi level it is lowest (0.27) at the Fermi level."]}, "run_times": {"this_property": ["Our DFT code, r²SCAN single point with density of states (20 atoms, 9×9×9 k-mesh, 17×17×17 k-mesh for the density of states, spin-polarised): 6.4 min on 16 vCPUs (AMD EPYC)."]}}